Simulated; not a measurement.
{"formula": "Rb3FeO3", "space_group": "C2/m", "property": "altermagnetism and spin splitting", "method": {"name": "r²SCAN+U (U = 2.5 eV on Fe)", "program": "dft", "known_error": "Its classing of a given order agreed with a second analysis for all 137 antiferromagnets in our tests, so it is as sure as the calculated order and structure."}, "notes": ["These values belong to the calculated collinear order, which may well not be the real one, and another order would have others.", "The remaining notes are on the crystal's structure and ground state.", "In our tests on oxides, the gap in r²SCAN with a U missed measured ones by 0.5 eV on average, and was about as often too wide as too narrow.", "r²SCAN+U can choose the wrong magnetic order, or give one to a crystal that really has none."], "values": {"is_altermagnet": false, "largest_spin_moment_within_a_sphere_μB": 3.66}, "structure": {"cell": {"a": 7.442, "b": 11.499, "c": 6.794, "beta": 103.62}, "sites": [["Rb", "4g", 0, 0.1899, 0], ["Rb", "4h", 0, 0.2632, 0.5], ["Rb", "4i", 0.3725, 0, 0.1524], ["Fe", "4i", 0.1643, 0, 0.6449], ["O", "4i", 0.0965, 0, 0.3481], ["O", "8j", 0.2144, 0.3672, 0.2351]], "relaxed_in": "r²SCAN+U (U = 2.5 eV on Fe)", "starting_structure": "a calculated one from the Materials Project"}, "ground_state": {"method": "r²SCAN+U", "program": "dft", "energy_above_hull_meV_per_atom": 0, "magnetic_order": "antiferromagnetic"}, "notes_on_the_results": {"notes": ["In the calculated order, spins are opposed in all of the Fe–Fe pairs at 2.75 Å. The real crystal's pattern can be another.", "It isn't an altermagnet, since an inversion takes one spin's atoms to the other's, which makes the two spins' bands the same at every k-point. None of the orders that were searched is one."]}}